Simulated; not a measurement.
{"formula": "Pd14ZnAl", "space_group": "P4/mmm", "property": "magnetic ground state among collinear orders", "method": {"name": "r²SCAN", "program": "dft", "known_error": "On metals with no moment on V to Ni or in an f shell in our tests, it told rightly whether a magnet has a net moment or is an antiferromagnet in 4 of 7, gave moments to 7 of 18 that have no magnetic order, and made weak magnets' moments several times too large. Its competing phases and elements may have used any of our builds. Put on one zero, their energies agreed within 0.13 meV per atom in nine of ten, but about one magnetic run in fifty ended in another state."}, "values": {"magnetic_order": "none", "kind_of_order_is_decided_in_this_method": true, "net_moment_μB_per_formula_unit": 0.0}, "structure": {"cell": {"a": 5.524, "c": 7.709}, "sites": [["Pd", "1a", 0, 0, 0], ["Pd", "1c", 0.5, 0.5, 0], ["Pd", "2e", 0, 0.5, 0.5], ["Pd", "2f", 0, 0.5, 0], ["Pd", "8r", 0.2511, 0.2511, 0.2575], ["Zn", "1b", 0, 0, 0.5], ["Al", "1d", 0.5, 0.5, 0.5]], "relaxed_in": "r²SCAN", "starting_structure": "a calculated one from the Alexandria database"}, "ground_state": {"method": "r²SCAN", "program": "dft", "energy_above_hull_meV_per_atom": 10}, "notes_on_the_results": {"notes": ["No lower state came from starting with parallel or opposed spins."]}}